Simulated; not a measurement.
{"formula": "BaCaRh2Ge2", "space_group": "P4mm", "property": "plasma frequency and Fermi velocity", "method": {"name": "r²SCAN+rVV10", "program": "The DFT code and BoltzTraP2 26.3.1", "known_error": "In our tests on 28 metals, its plasma frequencies missed the measured ones by 13% in the median and were mostly too high, most of all in the magnets Fe and FeSn, at 1.7 and 2.6 times the measured."}, "notes": ["BoltzTraP2 interpolated the bands from 147 irreducible k-points. The sums over the Fermi surface are at 300 K, without spin–orbit coupling. The plasma frequency is Drude's, unscreened. All electrons are taken to have one mean free path λ, which isn't calculated. Correlations that make electrons heavier are left out."], "values": {"plasma_frequency_eV": 2.97, "rms_fermi_velocity_1e5_m_per_s": 4.03, "resistivity_times_mean_free_path_1e-16_ohm_m2": 24.2, "lowest_plasma_frequency_eV": 2.78, "highest_plasma_frequency_eV": 3.31, "resistivity_times_mean_free_path_along_best_axis_1e-16_ohm_m2": 19.3, "resistivity_times_mean_free_path_along_worst_axis_1e-16_ohm_m2": 27.6}, "structure": {"cell": {"a": 4.153, "c": 8.31}, "sites": [["Ba", "1a", 0, 0, 0], ["Ca", "1b", 0.5, 0.5, 0.3803], ["Rh", "2c", 0.5, 0, 0.6519], ["Ge", "1a", 0, 0, 0.489], ["Ge", "1b", 0.5, 0.5, 0.8097]], "relaxed_in": "r²SCAN+rVV10", "starting_structure": "a calculated one from the Open Quantum Materials Database"}, "ground_state": {"method": "r²SCAN+rVV10", "program": "dft", "energy_above_hull_meV_per_atom": 24, "magnetic_order": "none"}, "notes_on_the_results": {"notes": ["The plasma frequency is 2.78 eV in the ab plane and 3.31 along c, with a root mean square of 2.97. On their own k-mesh, these sums have 0.50 states per eV and atom at the Fermi level.", "The resistivity times λ is 27.6 × 10⁻¹⁶ Ω m² in the ab plane and 19.3 along c, with a harmonic mean of 24.2."]}, "run_times": {"this_property": ["r²SCAN+rVV10 single point with band energies, 2 runs (6 atoms, 294 k-points): 17 s (bands at 65 k-points) and 18 s (bands at 147 k-points) on 4 vCPUs (AMD EPYC).", "r²SCAN+rVV10 single point with band energies (6 atoms, 294 k-points, bands at 320 k-points): 15 s on 16 vCPUs (AMD EPYC).", "BoltzTraP2, band interpolation and Boltzmann transport, 2 runs (6 atoms, 4 bands): 3 s (65 irreducible k-points) and 3 s (147 irreducible k-points) on 4 vCPUs (AMD EPYC).", "Together these used 6.7 vCPU-minutes."]}}